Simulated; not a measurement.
{"formula": "Hf3Ru", "space_group": "Immm", "property": "electric field gradients and quadrupole couplings", "method": {"name": "r²SCAN", "program": "dft", "known_error": "In our tests on 74 crystals, 83 quadrupole couplings of various elements lay typically 10% from the measured ones, and within 25% four times in five, though small ones can be far off."}, "notes": ["The gradients are for atoms at rest. Vzz is the tensor's principal value of largest size. A coupling is the size of eQVzz/h, for the isotope's tabulated quadrupole moment Q (Stone, IAEA, INDC(NDS)-0833, 2021). A site's number counts its element's sites in the structure's order.", "Spin–orbit coupling is left out, which can move the gradients at and beside Hf. In our tests it moved some heavy elements' by next to nothing, and Bi's in Bi₂Se₃ by over half."], "caution": "Some of these results are doubtful; see the notes after them.", "values": {"sites": {"Hf1": {"Vzz_1e21_V_per_m2": 12.3, "asymmetry": 0.8, "Vzz_axis": "along a", "isotope": "177Hf", "quadrupole_coupling_size_MHz": 1005, "highest_NQR_line_MHz": 201}, "Hf2": {"Vzz_1e21_V_per_m2": 17.2, "asymmetry": 0.2, "Vzz_axis": "along b", "isotope": "177Hf", "quadrupole_coupling_size_MHz": 1402, "highest_NQR_line_MHz": 299}, "Ru": {"Vzz_1e21_V_per_m2": -4.14, "asymmetry": 0.52, "isotope": "101Ru", "quadrupole_coupling_size_MHz": 46.1, "highest_NQR_line_MHz": 13.2}}}, "structure": {"cell": {"a": 3.292, "b": 4.83, "c": 9.783}, "sites": [["Hf", "2a", 0, 0, 0], ["Hf", "4j", 0.5, 0, 0.2792], ["Ru", "2c", 0.5, 0.5, 0]], "relaxed_in": "r²SCAN", "starting_structure": "a calculated one from the Alexandria database"}, "ground_state": {"method": "r²SCAN", "program": "dft", "energy_above_hull_meV_per_atom": 61, "magnetic_order": "none"}, "notes_on_the_results": {"notes": ["At Ru, a coarser mesh of k-points may change the gradient by up to a quarter, or by 0.04 × 10²¹ V/m² where it is small."]}, "run_times": {"this_property": ["r²SCAN single point with electric field gradients, 2 runs (4 atoms): 18 s (5,184 k-points) and 39 s (12,960 k-points) on 16 vCPUs (AMD EPYC)."]}}